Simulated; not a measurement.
{"title": "MeOH breaking the last Si–O back bond of (*O)SiF₃, on α-cristobalite SiO₂(101) with 4.9 single silanols per nm² (after 2 HF)", "sort": "cleavage of the last back bond", "process": "chemical etching, by neutral molecules or atoms in a vacuum, with no ions, light or solvent", "equation": "(*O)SiF₃ + MeOH(g) → *OH + SiF₃(OCH₃)(g)", "notation": "A star marks an atom that is bound to the rest of the solid, a dot a dangling bond, and (g) one molecule or atom in the gas.", "surface": "α-cristobalite SiO₂(101) with 4.9 single silanols per nm². On the reacting Si atom, F took the place of OH. The surface had already been through (*O)₃SiF + HF(g) → (*O)₂SiF₂ + *OH. Then came (*O)₂SiF₂ + HF(g) → (*O)SiF₃ + *OH. Each earlier step gave the lowest such product that a search found, whatever its barrier.", "molecules": ["MeOH, methanol"], "series": [{"series": "A molecule breaks one of a surface atom's bonds (the proton's relay: none; the surface: α-cristobalite SiO₂(101) with 4.9 single silanols per nm²; the site: 1; the bond: to *O (a back bond); the atom's end groups: F₃; the atom's bonds to the solid: 1; the earlier steps: 2 × HF)", "what_changes": "the etchant", "here": "MeOH"}, {"series": "A molecule breaks one of a surface atom's bonds (the etchant: MeOH; the proton's relay: none; the atom's end groups: F₃; the atom's bonds to the solid: 1; the earlier steps: 2 × HF; the kind of bond: one to the solid)", "what_changes": "the surface and its site", "here": "α-cristobalite SiO₂(101) with 4.9 single silanols per nm²; site 1; (*O)SiF₃; bond to *O (a back bond)"}, {"series": "A molecule breaks one of a surface atom's bonds (the etchant: MeOH; the proton's relay: none; the surface: α-cristobalite SiO₂(101) with 4.9 single silanols per nm²; the site: 1; the atom's end groups at first: F; the kind of bond: one to the solid; the earlier steps' gas: HF)", "what_changes": "the number of earlier steps on that atom", "here": "2, (*O)SiF₃, bond to *O (a back bond)"}], "method": {"slab": "The slab was cut from the bulk crystal, with two sheets of tetrahedra. Its lowest layers are held at the bulk's places, and their cut bonds are capped with H. Its top was annealed with the learned potential PET-MAD-S 1.6, and r²SCAN+rVV10 then chose among several forms. For this record DFT relaxed all but the 40 held atoms of the slab's 115 (Si₃₂H₁₇O₆₃F₃), in a periodic cell of 12.86 by 12.86 Å at 99° (1.63 nm²) that is 25 Å high. The cell's sides and the held atoms' places were set beforehand, with our DFT code, another plane-wave PAW code.", "dft": "Plane-wave PAW DFT in VASP 6.6.1, with a cutoff of 500 eV, the Γ point alone, Gaussian smearing of 0.01 eV and a dipole correction. Each gas is one molecule in a box, at the same cutoff. The PAW datasets are VASP's C_GW_new, F_GW_new, H_GW, O_GW_new and Si, whose projectors are applied in real space on slabs. Structures were converged on r²SCAN+rVV10's own forces, to 0.03 eV/Å unless a doubt says otherwise, by our optimiser, in which a learned potential only chooses the next point. Each energy is then a single point from a fresh start, with its total moment held at a whole number. Where a closed shell on a slab had orbitals that polarise easily, or a narrow gap, a start with opposed moments was tried too, and a triplet if that won, if the gap was narrow or, in r²SCAN+rVV10, if one atom had filled and empty levels close together. A molecule with a small gap was tried at other total moments. Other methods began from r²SCAN+rVV10's moments, and on a slab kept an open shell's total. The lowest state is given, and that search can miss a lower one. The values in HSE06-D3(BJ), rev-vdW-DF2 and RPBE are such single points on r²SCAN+rVV10's structures, and not those methods' own minima or saddles. RPBE has no dispersion term, so can put a state that dispersion binds, as it does a large adsorbed molecule, far too high. Short launches in RPBE start each run, seed its spins, and print the charges of r²SCAN+rVV10's orbitals, which they then hold still. Their energies and forces, of which VASP can warn, aren't used. HSE06's exact exchange is on VASP's coarser grid (PRECFOCK = Fast), which by an estimate puts about 1% of such cases off by 0.02 to 0.05 eV, or over 10% of a small value.", "search": "Paths were searched with the potential PET-MAD (PET-MAD-S 1.6, learned from r²SCAN without spin), with D3(BJ) added. From 1 choice of reacting atoms it relaxed 179 poses with the bonds half made, tried to climb from 26 of them to saddles, and drove the bonds from 16 other starts, and found 33 paths, repeats included. 5 of the lowest paths were then tried in DFT. The record gives one that runs downhill from the gas if there is one, and otherwise the lowest, preferring those without side reactions. Each saddle has a negative curvature in DFT, and was followed down on both sides. A lower path, or another reaction altogether, may exist. Any barrier between the gas and the path's start wasn't searched for in DFT. Beside those counts, a second search from 40 new starts, with another learned potential, offered DFT one further path. The lowest product was also sought by a second search, from new starts.", "clusters": "A value “on a cluster” is the slab's in HSE06-D3(BJ), plus the named method's less HSE06-D3(BJ)'s on CH11F3O3Si3, which is cut from each structure around the reacting atoms, with H on its 6 cut bonds. A gas is its own cluster. Those runs are PySCF's, all-electron and scalar-relativistic (X2C), with density fitting and no counterpoise correction. The functionals are in x2c-TZVPPall with added diffuse functions, and the VV10 and rVV10 terms are evaluated on densities that were converged without them. CCSD(T) is on restricted Hartree–Fock orbitals in x2c-TZVPPall, with a frozen core, and without the empty natural orbitals that MP2 and HSE06 hardly fill. MP2 adds those orbitals and the step to x2c-QZVPPall with diffuse functions, without extrapolating. Whatever the cluster leaves out, such as most of a molecule's binding by dispersion, stays the hybrid's. As a test of the cut, the change from r²SCAN+rVV10 to HSE06-D3(BJ) in the reaction energy differs by 0.06 eV between cluster and slab, or 29% of that value. In six steps of deposition, ωB97M-V's values on a cluster lay a mean 0.07 eV (6%) from its values on the whole slab in our DFT code, mostly binding more, and 0.19 eV (25%) for one adsorption.", "zero_point_terms": "They are harmonic, from the vibrations of 12 atoms at and around the reacting bonds, with all the others held. DFT's are from central differences of 0.03 Å, which soften the turning of an X–H, so that a free H₂'s or HF's reads up to about 200i cm⁻¹. "}, "known_errors": ["Where 17 saddles from the same search were set against experiments, mostly for small molecules on silicon and metals, r²SCAN+rVV10's energy from the gas was off by 0.38 eV on average (70% of their mean size), and too low in 16. Against seven measured activation energies of eliminations from silanes, halodisilanes and germanes in the gas, r²SCAN+rVV10 with zero-point terms was off by 0.18 eV on average (8%), and missed our mark on the changes between like reactions (0.28 eV off, or about 100% of their mean size). On those molecules ωB97M-V (7%) and CCSD(T) (5%) met our marks. The highest step of one atom's removal didn't predict the measured activation energies of eight whole etches of Si and SiO₂, and missed our mark. Three of those, all by halogens or their atoms, had a stage for which no path to a stable product was found, and the other five were off by 0.8 eV on average (about 80%). These checks, and any counts of repeated searches, are from calculations in our DFT code, another code. The quickest 26 of 28 steps that were searched afresh in both codes had the same sort of outcome, though in one a search found only a part of the path. Their r²SCAN+rVV10 barriers and other energies differed by a mean 0.018 eV (under 2%), and by at most 0.05 eV but for two reaction energies (0.13 and 0.28 eV), whose searches probably found different products. The other 2 weren't compared.", "In a random 44 steps with a whole barrier, a harder search from another seed moved that by a mean 0.04 eV (3%), and lowered no highest saddle by over 0.05 eV, but in two it found only a barrier 0.3 or 0.5 eV (5 or 48%) higher. Of eight with a partial or stray path, it lowered one by 1.05 eV (75% of those barriers' mean). Of 11 with no barrier, it gave a saddle in one. ", "Energies are electronic ones, extrapolated to no smearing, with no zero-point, thermal or entropy terms and no spin–orbit coupling. They hold for this slab and coverage, and the slab's size wasn't varied for this case.", "A surface that earlier steps prepared may not be in its lowest form. "], "doubts": ["Some of these results are doubtful; see the notes after them."], "reacting_bonds": {"mechanism_searched": "The reacting Si atom gains OCH₃, and the O atom from which it parts gains H.", "site_and_mechanism": "directly", "bonds_to_form": ["Si81–O117", "O85–H121"], "bonds_to_break": ["O117–H121", "Si81–O85"]}, "outcome": "One saddle was found on the path.", "values": [{"quantity": "barrier, for a later part of the step", "definition": "The energy of the saddle less that of the adsorbed complex. The path itself starts 0.45 eV above the latter, and no barrier between those two was calculated.", "eV": {"r²SCAN+rVV10": 1.17, "CCSD(T) on a cluster": 1.47, "HSE06-D3(BJ)": 1.36, "rev-vdW-DF2": 1.23, "RPBE": 2.01, "ωB97M-V on a cluster": 1.33}, "agreement": "The slab's 3 methods with dispersion span 0.19 eV, or 16% of r²SCAN+rVV10's value.", "zero_point_term_to_add_eV": {"r²SCAN+rVV10": -0.08}}, {"quantity": "saddle's energy from the gas, for a later part of the step", "definition": "The energy of the saddle less that of the reactants apart. It's negative where the saddle lies below the gas's level.", "eV": {"r²SCAN+rVV10": 0.4, "CCSD(T) on a cluster": 0.73, "HSE06-D3(BJ)": 0.62, "rev-vdW-DF2": 0.5, "RPBE": 1.7, "ωB97M-V on a cluster": 0.59}, "agreement": "The slab's 3 methods with dispersion agree on the sign, and span 0.22 eV, or 55% of r²SCAN+rVV10's value. RPBE, without dispersion, has the same sign as r²SCAN+rVV10.", "zero_point_term_to_add_eV": {"r²SCAN+rVV10": -0.03}}, {"quantity": "reverse barrier, for a part of the step", "definition": "The energy of the saddle less that of the path's end.", "eV": {"r²SCAN+rVV10": 0.85, "CCSD(T) on a cluster": 1.06, "HSE06-D3(BJ)": 0.97, "rev-vdW-DF2": 0.92, "RPBE": 1.68, "ωB97M-V on a cluster": 0.95}, "agreement": "The slab's 3 methods with dispersion span 0.12 eV, or 14% of r²SCAN+rVV10's value.", "zero_point_term_to_add_eV": {"r²SCAN+rVV10": -0.08}}, {"quantity": "adsorption energy", "definition": "The energy of the adsorbed complex less that of the reactants apart. It's negative where the gas binds, before it reacts. Only places near the reacting sites were searched.", "eV": {"r²SCAN+rVV10": -0.76, "CCSD(T) on a cluster": -0.74, "HSE06-D3(BJ)": -0.74, "rev-vdW-DF2": -0.73, "RPBE": -0.31, "ωB97M-V on a cluster": -0.74}, "agreement": "The slab's 3 methods with dispersion agree on the sign, and span 0.03 eV, or 4% of r²SCAN+rVV10's value. RPBE, without dispersion, has the same sign as r²SCAN+rVV10.", "zero_point_term_to_add_eV": {"r²SCAN+rVV10": 0.05}}, {"quantity": "reaction energy", "definition": "The energy of the products apart less that of the reactants apart. It's negative where the step releases energy. The surface after was relaxed from this path's end, and may not be in its lowest form.", "eV": {"r²SCAN+rVV10": 0.22, "CCSD(T) on a cluster": 0.3, "HSE06-D3(BJ)": 0.28, "rev-vdW-DF2": 0.16, "RPBE": -0.09, "ωB97M-V on a cluster": 0.28}, "agreement": "The slab's 3 methods with dispersion agree on the sign, and span 0.12 eV, or 55% of r²SCAN+rVV10's value. RPBE, without dispersion, has the opposite sign to r²SCAN+rVV10.", "zero_point_term_to_add_eV": {"r²SCAN+rVV10": 0.02}}, {"quantity": "reaction energy to the lowest product found", "definition": "The same equation's energy, to the lowest product of a separate search over sites and conformers, which a learned potential proposed and DFT relaxed. No path to that product was calculated. This case's series take this value. Its route or site: directly. In it O85 is bonded to H121 and Si61; H121 is bonded to O85.", "eV": {"r²SCAN+rVV10": 0.13, "HSE06-D3(BJ)": 0.19, "rev-vdW-DF2": 0.08, "RPBE": -0.16}, "agreement": "The slab's 3 methods with dispersion agree on the sign, and span 0.11 eV, or 85% of r²SCAN+rVV10's value. RPBE, without dispersion, has the opposite sign to r²SCAN+rVV10."}, {"quantity": "reaction energy before anything leaves", "definition": "The energy of the path's end less that of the reactants apart.", "eV": {"r²SCAN+rVV10": -0.45, "CCSD(T) on a cluster": -0.32, "HSE06-D3(BJ)": -0.35, "rev-vdW-DF2": -0.42, "RPBE": 0.03, "ωB97M-V on a cluster": -0.36}, "agreement": "The slab's 3 methods with dispersion agree on the sign, and span 0.10 eV, or 22% of r²SCAN+rVV10's value.", "zero_point_term_to_add_eV": {"r²SCAN+rVV10": 0.05}}, {"quantity": "desorption energy of what leaves", "definition": "The energy of the products apart less that of the path's end. It includes the surface's relaxation afterwards, and no barrier to it was searched for.", "eV": {"r²SCAN+rVV10": 0.67, "CCSD(T) on a cluster": 0.62, "HSE06-D3(BJ)": 0.63, "rev-vdW-DF2": 0.58, "RPBE": -0.12, "ωB97M-V on a cluster": 0.63}, "agreement": "The slab's 3 methods with dispersion agree on the sign, and span 0.09 eV, or 13% of r²SCAN+rVV10's value. RPBE, without dispersion, has the opposite sign to r²SCAN+rVV10.", "zero_point_term_to_add_eV": {"r²SCAN+rVV10": -0.04}}], "states": {"about": "All of these are r²SCAN+rVV10's, unless a key names another method. An atom's number is its place in the cell, and a bonded neighbour is any atom within about 1.3 times the sum of the covalent radii, which at a saddle can be a mere contact. Energies count from the surface before the step, with any arriving gas far away. An imaginary wavenumber is from DFT's curvature along a direction that the optimiser's model gave, so its size is roughly a lower limit. Stiff vibrations are the harmonic ones above 1300 cm⁻¹, of the atoms around the reacting bonds alone. A slab's gap and edges are those of the whole thin slab at its k-points, surface states and underside included, so they aren't the material's own. Where a molecule has no bound empty level, its LUMO is a state of its box. The dipole is the whole cell's, and is positive where its positive end is on top. Bader's charges are from VASP's smooth valence density, in basins that critic2 found, and in tests lay up to 0.23 e from those of our DFT code (about 6% of Si's, and 10% of H's). ", "in_order": [{"state": "the surface before the step", "is": "a minimum", "lengths_Å": {"Si81–O85": 1.59}, "bonded_neighbours_Å": {"Si81": "F111 1.57, F114 1.57, F112 1.57, O85 1.59", "O85": "Si81 1.59, Si61 1.62"}, "bader_charges_e": {"Si81": 3.28, "O85": -1.62}, "gap_eV": {"r²SCAN+rVV10": 6.63, "HSE06-D3(BJ)": 7.73}, "band_edges_from_the_vacuum_eV": {"r²SCAN+rVV10": {"highest_filled": -8.26, "lowest_empty": -1.62}, "HSE06-D3(BJ)": {"highest_filled": -9.2, "lowest_empty": -1.47}}, "dipole_e_Å": -0.17, "angles_deg": {"Si81–O85–Si61": 147}}, {"state": "the arriving gas", "is": "a molecule of CH₄O", "lengths_Å": {"O117–H121": 0.96}, "stiff_vibrations_per_cm": [1369, 1464, 1487, 1501, 2985, 3039, 3116, 3801], "bonded_neighbours_Å": {"O117": "H121 0.96, C116 1.42", "H121": "O117 0.96"}, "bader_charges_e": {"O117": -1.17, "H121": 0.61}, "homo_lumo_gap_eV": {"r²SCAN+rVV10": 6.37, "HSE06-D3(BJ)": 7.04}}, {"state": "the adsorbed complex", "is": "a minimum off the path, the lowest that was found with the gas whole, which may lie at another site", "energy_eV": -0.76, "lengths_Å": {"O117–H121": 0.97, "O117–H102": 1.67, "H121–O97": 2.02}, "stiff_vibrations_per_cm": [1396, 1465, 1481, 1499, 3005, 3074, 3116, 3639], "bonded_neighbours_Å": {"O97": "H101 0.97, Si73 1.63", "H102": "O98 1.00", "O117": "H121 0.97, C116 1.43", "H121": "O117 0.97"}, "bader_charges_e": {"O97": -1.48, "H102": 0.68, "O117": -1.21, "H121": 0.67, "sum over the atoms from the gas": 0.03}, "gap_eV": {"r²SCAN+rVV10": 5.61, "HSE06-D3(BJ)": 6.73}, "dipole_e_Å": -0.18}, {"state": "the path's start", "is": "a minimum", "energy_eV": -0.31, "lengths_Å": {"Si81–O117": 1.95, "O85–H121": 2.25, "O117–H121": 0.97, "Si81–O85": 1.71}, "other_bonds_since_the_reactants": "O78–Si81 formed"}, {"state": "the saddle", "is": "a saddle", "energy_eV": 0.4, "lengths_Å": {"Si81–O117": 1.77, "O85–H121": 1.17, "O117–H121": 1.27, "Si81–O85": 2.0}, "angles_deg": {"H121–O117–Si81": 81, "O85–Si81–O117": 72, "O117–H121–O85": 132, "Si81–O85–H121": 73}, "imaginary_wavenumber_per_cm": 813, "stiff_vibrations_per_cm": [1468, 1479, 1494, 1917, 3042, 3131, 3139], "bonded_neighbours_Å": {"Si81": "F112 1.61, F111 1.61, F114 1.66, O117 1.77, O78 1.93, O85 2.00", "O85": "H121 1.17, Si61 1.62, Si81 2.00", "O117": "C116 1.44, Si81 1.77", "H121": "O85 1.17"}, "bader_charges_e": {"Si81": 3.29, "O85": -1.53, "O117": -1.32, "H121": 0.65}, "gap_eV": {"r²SCAN+rVV10": 6.29, "HSE06-D3(BJ)": 7.43}, "dipole_e_Å": -0.44, "other_bonds_since_the_reactants": "O78–Si81 formed"}, {"state": "the path's end", "is": "a minimum", "energy_eV": -0.45, "lengths_Å": {"Si81–O117": 1.6, "O85–H121": 0.97, "O117–H121": 1.82, "Si81–O85": 3.58}, "stiff_vibrations_per_cm": [1467, 1480, 1491, 3034, 3126, 3151, 3555], "bonded_neighbours_Å": {"Si81": "F111 1.56, F112 1.57, F114 1.58, O117 1.60", "O85": "H121 0.97, Si61 1.64", "O117": "C116 1.45, Si81 1.60", "H121": "O85 0.97"}, "bader_charges_e": {"Si81": 3.27, "O85": -1.51, "O117": -1.39, "H121": 0.72}, "gap_eV": {"r²SCAN+rVV10": 6.52, "HSE06-D3(BJ)": 7.56}, "dipole_e_Å": 0.13}, {"state": "the surface after the step", "is": "a minimum", "lengths_Å": {"O85–H121": 0.96}, "stiff_vibrations_per_cm": [3820], "bonded_neighbours_Å": {"O85": "H121 0.96, Si61 1.65", "H121": "O85 0.96"}, "bader_charges_e": {"O85": -1.46, "H121": 0.68}, "gap_eV": {"r²SCAN+rVV10": 6.49, "HSE06-D3(BJ)": 7.5}, "band_edges_from_the_vacuum_eV": {"r²SCAN+rVV10": {"highest_filled": -7.96, "lowest_empty": -1.47}, "HSE06-D3(BJ)": {"highest_filled": -8.89, "lowest_empty": -1.39}}, "dipole_e_Å": 0.08}, {"state": "the leaving gas", "is": "a molecule of SiCH₃OF₃", "lengths_Å": {"Si81–O117": 1.6}, "stiff_vibrations_per_cm": [1479, 1492, 1497, 3018, 3092, 3128], "bonded_neighbours_Å": {"Si81": "F114 1.56, F112 1.57, F111 1.57, O117 1.60", "O117": "C116 1.43, Si81 1.60"}, "bader_charges_e": {"Si81": 3.28, "O117": -1.39}, "homo_lumo_gap_eV": {"r²SCAN+rVV10": 7.72, "HSE06-D3(BJ)": 8.4}}]}, "structures": {"about": "Positions in Å of the reacting groups and the atoms that hold them, with the vacuum along +z. The minima and saddles are r²SCAN+rVV10's. The slab is periodic in its plane, so two bonded atoms may be printed a cell apart.", "the path's start": "Si61 7.18 14.26 11.94; O78 3.75 12.84 12.38; Si81 4.72 13.51 13.94; O85 6.05 13.67 12.88; F111 4.02 14.95 13.69; F112 5.54 13.87 15.29; F114 3.37 12.93 14.77; C116 5.17 10.95 15.35; O117 5.32 11.67 14.08; H118 5.35 11.64 16.17; H119 4.15 10.57 15.37; H120 5.87 10.13 15.34; H121 6.25 11.63 13.80", "the saddle": "Si61 7.28 14.22 11.92; O78 3.76 12.82 12.40; Si81 4.55 13.43 14.05; O85 6.21 13.58 12.94; F111 3.99 14.88 13.62; F112 5.36 13.95 15.34; F114 3.18 12.93 14.83; C116 5.59 11.11 15.25; O117 5.34 11.84 14.03; H118 5.87 11.79 16.05; H119 4.68 10.56 15.51; H120 6.39 10.40 15.05; H121 6.22 12.51 13.42", "the path's end": "Si61 7.39 14.13 11.85; O78 3.45 13.26 12.56; Si81 4.34 13.54 15.75; O85 6.19 13.39 12.69; F111 4.50 14.93 15.05; F112 4.51 13.74 17.30; F114 2.88 12.98 15.54; C116 5.27 11.11 15.00; O117 5.44 12.54 15.14; H118 4.79 10.69 15.89; H119 4.68 10.90 14.11; H120 6.26 10.68 14.89; H121 6.25 13.19 13.64"}, "notes_on_the_results": {"doubts": ["The path's start lies 0.45 eV above the adsorbed complex. No path up to it was converged, so a higher saddle may lie there.", "By the path's start Si81, F111, F112 and F114 have already moved by over 1 Å, with O78–Si81 formed. No saddle was located for that, and one may lie higher."]}, "run_times": ["search for the lowest product with the learned potential PET-MAD and D3(BJ), 3 runs (113 to 121 atoms): 474 to 752 s each on 16 vCPUs (AMD EPYC).", "relaxations with the learned potential PET-MAD and D3(BJ) (115 atoms): 637 s on 8 vCPUs (AMD EPYC).", "search for the step's paths with the learned potential PET-MAD and D3(BJ) (121 atoms): 3,721 s on 16 vCPUs (Intel Xeon).", "starts for a second search with the learned potential PET-MAD and D3(BJ) (121 atoms): 653 s on 8 vCPUs (AMD EPYC).", "searches for saddles and their ends with a learned potential, and not DFT (121 atoms): 104 s on one shared H100.", "single points on a second search's paths with the learned potential PET-MAD and D3(BJ) (121 atoms): 286 s on 4 vCPUs (AMD EPYC).", "first guesses at the step's saddles with the learned potential PET-MAD and D3(BJ) (121 atoms): 497 s on 16 vCPUs (AMD EPYC).", "relaxations with a learned potential, and not DFT (112 atoms): 22 s on one shared H100.", "checks of the proposed structures with the learned potential PET-MAD and D3(BJ) (121 atoms): 41 s on 8 vCPUs (Intel Xeon).", "single points of a molecule or a capped cluster in HSE06-D3(BJ), ωB97M-V, r²SCAN+rVV10, in a triple-zeta basis, in PySCF, 7 runs (6 to 21 atoms): 30 to 195 s each on 8 vCPUs (AMD EPYC, Intel Xeon).", "CCSD(T) of a molecule or a capped cluster in a triple-zeta basis, with MP2 in a quadruple-zeta one, in PySCF, 4 runs (15 to 21 atoms): 318 to 2,367 s each on 16 vCPUs (AMD EPYC, Intel Xeon).", "CCSD(T) of a molecule or a capped cluster in a triple-zeta basis, with MP2 in a quadruple-zeta one, in PySCF, 3 runs (6 to 12 atoms): 15 to 87 s each on 8 vCPUs (AMD EPYC, Intel Xeon)."]}